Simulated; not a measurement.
{"formula": "Sr2Rh4Sn3Sb", "space_group": "P-4m2", "property": "surface energy and work function", "of": {"face": "(0 0 1)", "terminations": ["Rh, with SnSb at 1.33 Å beneath it as cut", "Sr, with Sn at 1.28 Å beneath it as cut"]}, "method": {"name": "r²SCAN on a slab", "program": "dft", "known_error": "In our r²SCAN tests, work functions were 0.2 eV too low on average and up to 0.7 (37 faces of 16 crystals), and five elements' mean surface energies within 21% of measurement; compounds' are untested."}, "notes": ["The surface stress is rough: in our test on one face of a metal, it went from 0.8 to 1.9 N/m with the mesh and the thickness.", "The cut breaks 19.1 Sr–Rh (3.51 Å), 9.6 Sr–Sb (3.53 Å), 9.6 Sr–Sn (3.53 Å) and 4.8 Rh–Sn (2.65 Å) bonds per nm², for the two new faces together.", "The slab's two sides differ, so its energy and stress are their means, and any pair of numbers is in the order of the terminations.", "The slab is bare and stoichiometric. A learned potential (PET-OMat) chose its cut and starting positions, from which r²SCAN relaxed it, with its middle held. A reconstruction may have been missed, and no other thickness was tried.", "The values leave out spin–orbit coupling."], "values": {"mean_surface_energy_J_per_m2": 1.11, "work_function_eV": [4.42, 2.12], "mean_tensile_surface_stress_averaged_over_directions_N_per_m": 0.4, "outer_atoms_move_out_from_slab_middle_A": [{"Rh": -0.08}, {"Sr": -0.34}]}, "structure": {"cell": {"a": 4.571, "c": 10.619}, "sites": [["Sr", "2g", 0, 0.5, 0.2461], ["Rh", "1a", 0, 0, 0], ["Rh", "1b", 0.5, 0.5, 0], ["Rh", "2g", 0, 0.5, 0.6256], ["Sn", "1c", 0.5, 0.5, 0.5], ["Sn", "2g", 0, 0.5, 0.8747], ["Sb", "1d", 0, 0, 0.5]], "relaxed_in": "r²SCAN", "starting_structure": "a calculated one from the Alexandria database", "slab": {"atoms": 10, "thickness_A": 10.6, "surface_cell": {"a": 4.57, "b": 4.57, "gamma": 90.0}}}, "ground_state": {"method": "r²SCAN", "program": "dft", "energy_above_hull_meV_per_atom": 17, "magnetic_order": "none"}, "notes_on_the_results": {"notes": ["Another cut of this face gives 1.06 J/m², as the mean of its two sides."]}, "run_times": {"this_property": ["The learned potential PET-OMat, first guess at the structure, which DFT may not use (10 atoms): 9 s on 4 vCPUs (Intel Xeon).", "The learned potential PET-OMat, screening and relaxations of candidate slabs, 3 runs (at most 112 atoms): from 47 s (1 face) to 6.0 min (13 faces) on 16 vCPUs (AMD EPYC), summing to 8.2 min.", "r²SCAN relaxation in a fixed cell, 6 runs (cell with vacuum): from 20 s (10 atoms, 64 k-points, 4 steps) to 3.0 min (60 atoms, 16 k-points, 5 steps) on 16 vCPUs, summing to 10 min.", "r²SCAN single point, 10 runs: from 22 s (10 atoms, 1,008 k-points) to 4.3 min (60 atoms, 30 k-points, cell with vacuum) on 16 vCPUs (Intel Xeon), summing to 15 min.", "r²SCAN single point (10 atoms, 144 k-points, cell with vacuum): 68 s on 4 vCPUs (Intel Xeon).", "Together these used 9.0 vCPU-hours.", "These runs were for 6 cuts of its faces together."]}}